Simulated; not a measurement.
{"formula": "NaCrGeSe3", "space_group": "P2_1/m", "property": "band gap", "method": {"name": "HSE06, without phonons or spin–orbit coupling", "program": "dft", "known_error": "In our tests on 44 magnetic insulators of 3d metals, HSE06 missed the measured gap, mostly an edge of absorption, by 0.7 eV on average, and was usually too wide."}, "notes": ["The least direct gap is taken within one spin.", "HSE06's band edges were sought on its k-mesh, at points where the ground state's bands lie at or near their edges, and where its own levels pointed to a narrower gap. So a place that symmetry doesn't fix is usually taken from those bands, and is only rough.", "HSE06 can open a false gap in a magnetic chalcogenide, pnictide or intermetallic compound of V, Cr, Fe, Co or Ni that is really a metal, or make a real gap far too wide: in one of our tests three times the measured one.", "Coordinates of k are in the reciprocal axes of the conventional cell.", "The remaining notes are on the crystal's structure and ground state.", "r²SCAN+rVV10 can choose the wrong magnetic order, or give one to a crystal that really has none."], "caution": "The crystal's structure or ground state is in some doubt; see the notes after the results.", "values": {"band_gap_eV": 1.25, "gap_type": "indirect", "valence_top_at": "near k = (0.01, 0.09, −0.01)", "conduction_bottom_at": "near k = (0, 0.25, 0)", "least_direct_gap_eV": 1.4, "least_direct_gap_at": "near k = (0.18, 0.03, −0.08)"}, "structure": {"cell": {"a": 6.847, "b": 3.754, "c": 10.788, "beta": 101.73}, "sites": [["Na", "2e", 0.0431, 0.25, 0.1613], ["Cr", "2e", 0.5457, 0.25, 0.1506], ["Ge", "2e", 0.3796, 0.25, 0.5568], ["Se", "2e", 0.2804, 0.25, 0.9468], ["Se", "2e", 0.6351, 0.25, 0.7568], ["Se", "2e", 0.8079, 0.25, 0.3603]], "relaxed_in": "r²SCAN+rVV10", "starting_structure": "a calculated one from the Alexandria database"}, "ground_state": {"method": "r²SCAN+rVV10", "program": "dft", "energy_above_hull_meV_per_atom": 17, "band_gap_eV": 0.85, "magnetic_order": "ferromagnetic", "kind_of_order_is_decided_in_this_method": false}, "notes_on_the_results": {"notes": ["At their nearest, the two edges' k-points lie 0.28 Å⁻¹ apart.", "Both edges belong to the majority spin.", "The remaining notes are on the crystal's structure and ground state.", "The magnetic order is undecided, since the lowest states are too close to rank with confidence.", "The gap depends on the order: in r²SCAN+rVV10 and on the same k-points, another state, with opposed spins and no net moment, has a gap that is 0.15 eV wider."]}, "run_times": {"this_property": ["HSE06 single point with band energies, 2 runs (12 atoms, 30 k-points, bands at 11 k-points, spin-polarised): 59 s to 1.8 min each on 16 vCPUs (Intel Xeon).", "PBEsol+U single point, 6 runs (12 atoms, 12 k-points, spin-polarised): 11 to 13 s each on 4 vCPUs (Intel Xeon), summing to 73 s.", "PBEsol+U search for the lowest filling of the orbitals (12 atoms, 12 k-points, spin-polarised, light settings): 13 s on 4 vCPUs (Intel Xeon).", "Together these used 51 vCPU-minutes."]}}